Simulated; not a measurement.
{"formula": "RbAgSe", "space_group": "P6_3/mmc", "property": "relaxed structure and formation energy", "method": {"name": "r²SCAN+rVV10", "program": "dft"}, "notes": ["A learned potential took the relaxation's first steps, and DFT finished it. No distortion of lower symmetry was looked for, except any that an order of spins or orbitals brings, so the crystal may be unstable against one.", "The hull is built from a list of measured and predicted phases of these elements, in the same method. Most of those were relaxed by a learned potential and then loosely by DFT, which in a few left the potential's cell as it was.", "In our tests the cohesive energies of 22 transition metals missed by 0.4 eV per atom on average, and a compound carries its elements' errors in proportion.", "The formation energy is relative to bcc Rb, fcc Ag and trigonal Se.", "r²SCAN+rVV10 puts Cu's and Ag's filled d levels too high, so such a compound's gap is typically 0.6 to 1.1 eV too narrow, and can close."], "caution": "Some of these results are doubtful; see the notes after them.", "values": {"formation_energy_eV_per_atom": -0.8, "energy_above_hull_meV_per_atom": 0, "cohesive_energy_eV_per_atom": 3.03, "band_gap_eV": 0.58, "gap_is_direct": true, "least_direct_gap_eV": 0.58, "density_g_per_cm3": 5.23, "volume_Å3_per_atom": 28.81, "magnetic_order": "none", "dimensions_of_bonding": 3, "is_polar": false, "nearest_neighbours_Å": {"Ag–Se": 2.62, "Rb–Ag": 3.57}, "neighbours": {"Rb": "6 Ag at 3.57 Å and 6 Se at 3.57 Å [RbSe₆ octahedron, angles 79 to 101°]", "Ag": "3 Se at 2.62 Å and 6 Rb at 3.57 Å [AgSe₃ trigonal plane]", "Se": "3 Ag at 2.62 Å and 6 Rb at 3.57 Å [SeAg₃Rb₆ tricapped trigonal prism]"}, "lowest_mixture_of_other_formulas": [{"formula": "Rb2Ag4Se3", "space_group": "C2/m", "share_of_atoms": 0.6, "formation_energy_eV_per_atom": -0.612, "structure_is_by_analogy": true}, {"formula": "Rb3AgSe2", "space_group": "R-3c", "share_of_atoms": 0.4, "formation_energy_eV_per_atom": -1.03, "structure_is_from": "OQMD"}], "energy_above_that_mixture_meV_per_atom": -21}, "structure": {"cell": {"a": 4.543, "c": 9.674}, "sites": [["Rb", "2a", 0, 0, 0], ["Ag", "2c", "1/3", "2/3", 0.25], ["Se", "2d", "1/3", "2/3", 0.75]], "relaxed_in": "r²SCAN+rVV10", "before_relaxation": {"source": "a calculated one from the Open Quantum Materials Database", "space_group": "P6_3/mmc", "cell": {"a": 4.579, "c": 10.091}, "sites": [["Rb", "2a", 0, 0, 0], ["Ag", "2c", "1/3", "2/3", 0.25], ["Se", "2d", "1/3", "2/3", 0.75]]}}, "notes_on_the_results": {"notes": ["With a gap as narrow as this crystal's, r²SCAN+rVV10 can put the wrong valley lowest, as it does in Ge.", "Through its 3 Se, Ag shares corners with 6 Ag (Ag–Se–Ag 120°). That count leaves out Rb.", "Only estimates put some other structures of this formula higher, so one may still be lower. They rest on stored DFT results in the DFT code's r²SCAN, shifted by a fit to the scale of the DFT code's r²SCAN+rVV10. Only the shift depends on structures that a learned potential relaxed. The nearest are in space groups P4/nmm, Cmcm and Pnma, and are estimated to lie about 30, 35 and 55 meV per atom higher.", "The relaxed crystal is itself among the listed phases, one from our own calculations.", "No moments survive from a start with parallel spins.", "The band gap is direct, at Γ."], "on_the_method": {"known_error": "On compounds with a large volume per atom in our tests, it missed measured formation enthalpies by 0.06 eV per atom and volumes by 1.7% on average. Its competing phases and elements may have used any of our builds. Put on one zero, their energies agreed within 0.13 meV per atom in nine of ten, but about one magnetic run in fifty ended in another state."}}, "run_times": {"relaxation_and_ground_state": ["The learned potential PET-MAD, first guess at the structure, which DFT may not use (6 atoms): 10 s on 4 vCPUs (Intel Xeon).", "r²SCAN+rVV10 single point, 2 runs (6 atoms): 5 s (75 k-points, spin-polarised) and 8 s (256 k-points) on 4 vCPUs (AMD EPYC).", "r²SCAN+rVV10 relaxation (6 atoms, 147 k-points, 5 steps): 10 s on 4 vCPUs (AMD EPYC).", "r²SCAN+rVV10 single point with band energies, 2 runs (6 atoms, 196 k-points): 5 s (bands at 3 k-points) and 11 s (bands at 76 k-points) on 4 vCPUs (AMD EPYC).", "Together these used 3.3 vCPU-minutes."]}}